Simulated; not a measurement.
{"formula": "Sc6FeTe2", "space_group": "P-62m", "property": "surface energy and work function", "of": {"face": "(1 0 -1 0)", "termination": "Sc, with Te at 0.38 Å beneath it as cut"}, "method": {"name": "r²SCAN on a slab", "program": "dft", "known_error": "In our r²SCAN tests on four faces of Fe and Ni, work functions were 0.25 to 1.0 eV too low, and Fe's mean surface energy matched measurement; other magnets' are untested."}, "notes": ["Those differ slightly, which adds to the error of any difference between the runs, and can by itself fail a check.", "The slab was started in the crystal's magnetic order, and no other was tried at the face.", "The surface stress is rough: in our test on one face of a metal, it went from 0.8 to 1.9 N/m with the mesh and the thickness.", "The moments are sizes, for each element's outermost atoms, however deep those lie. Each is within a sphere whose radius is about 0.4 of its atom's shortest bond, so a change in that bond at the face changes the value by that alone.", "The cut breaks 20.2 Sc–Te (3.02 to 3.06 Å) and 13.5 Sc–Sc (3.47 Å) bonds per nm², for the two new faces together.", "The slab is bare and stoichiometric. A learned potential (PET-OMat) chose its cut and starting positions, from which r²SCAN relaxed it. A reconstruction may have been missed, and no other thickness was tried.", "The values leave out spin–orbit coupling.", "The remaining notes are on the crystal's structure and ground state.", "r²SCAN can give a metal moments that are too large, or that the real one lacks, and can choose the wrong order."], "structure": {"cell": {"a": 7.711, "c": 3.852}, "sites": [["Sc", "3f", 0.3905, 0, 0], ["Sc", "3g", 0.7645, 0, 0.5], ["Fe", "1a", 0, 0, 0], ["Te", "2d", "1/3", "2/3", 0.5]], "relaxed_in": "r²SCAN", "starting_structure": "a calculated one from the Materials Project", "slab": {"atoms": 18, "thickness_A": 13.4, "surface_cell": {"a": 3.85, "b": 7.71, "gamma": 90.0}}}, "values": {"surface_energy_J_per_m2": 0.79, "work_function_eV": 3.23, "tensile_surface_stress_averaged_over_directions_N_per_m": 0.2, "outer_atoms_move_out_from_slab_middle_A": {"Sc": -0.26}, "moment_within_spheres_of_topmost_atoms_μB": {"Fe": 2.21}, "their_moment_within_spheres_in_the_crystal_μB": {"Fe": 2.39}}, "ground_state": {"method": "r²SCAN", "program": "dft", "energy_above_hull_meV_per_atom": 0, "magnetic_order": "ferromagnetic"}, "run_times": {"this_property": ["The learned potential PET-OMat, first guess at the structure, which DFT may not use (9 atoms): 7 s on 4 vCPUs (Intel Xeon).", "The learned potential PET-OMat, screening and relaxations of candidate slabs, 3 runs (at most 96 atoms): from 26 s (1 face) to 2.0 min (9 faces) on 16 vCPUs, summing to 3.3 min.", "r²SCAN relaxation in a fixed cell, 3 runs (spin-polarised, cell with vacuum): from 1.8 min (27 atoms, 30 k-points, 4 steps) to 2.2 min (27 atoms, 30 k-points, 5 steps) on 16 vCPUs (AMD EPYC), summing to 6.3 min.", "r²SCAN single point, 7 runs (spin-polarised): from 34 s (9 atoms, 1,088 k-points) to 3.0 min (18 atoms, 120 k-points, cell with vacuum) on 16 vCPUs (AMD EPYC), summing to 14 min.", "r²SCAN relaxation in a fixed cell (27 atoms, 25 k-points, spin-polarised, cell with vacuum, 6 steps): 6.6 min on 16 vCPUs (AMD EPYC).", "Together these used 8.2 vCPU-hours.", "These runs were for 4 cuts of its faces together."]}}